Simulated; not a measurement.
{"material": "amorphous Sb₂₅Si₂₀Te₅₅", "family": "chalcogenide glasses", "design": {"Ge": 0, "As": 0, "Sb": 25, "Si": 20, "Ga": 0, "chalcogens": {"Te": 100}}, "nominal_atomic_percent": {"Sb": 25, "Si": 20, "Te": 55.0}, "method": "A learned potential (a NEP fitted to r²SCAN-D3) cooled 16 melts of about 400 atoms from 1400 K at 0.5 K/ps in LAMMPS. The melts were cooled under 0.1 GPa, which was then released. The densities and neighbours are the potential's, at 300 K, over the 16 that stayed amorphous. The mean coordination counts an atom's neighbours, which lie within 1.18 times the sum of the covalent radii. The neighbours are counted in the same way. The rest are means over small cells, which the potential quenched faster. r²SCAN-D3 in the DFT code relaxed the atoms without spin, in a cell whose volume the potential had set, and HSE06 was run on the result. A gap lies between a cell's highest filled and lowest empty levels at Γ. The gap without tail states leaves about four orbitals per hundred atoms out of each band. The formation energy is from the elements' crystals, with no correction. The quench is many orders of magnitude faster than any real melt's, and the glass has no hydrogen or pores, so a deposited film may be denser or lighter. This composition may crystallise or unmix when it is really melted. In tests r²SCAN-D3 lowered the potential's resting cells by 20 to 75 meV/atom, so the potential's structures are approximate. No glass with Sb and without Ge was compared with measurements. In such selenides this potential has given Sb four Se at 2.72 Å, where measured Ge–Ga–Sb–Se glasses have three at 2.58 Å, so this network may be its artefact.", "check_against_measurements": {"summary": "This method's density was compared with 44 bulk chalcogenide glasses. It was 5% low on average and 12% low at worst, and a change between any two was off by 4.4% (root mean square). Between like glasses of one series it did no better than keeping the volume of an atom constant. The error follows the composition, for a reason that is unchecked. Ge–As–Se glasses with at most 25% Ge and at least 60% Se were 6 to 10% too light and GeS₂ 12%, while selenides with 33 to 40% Ge were within 2%, glasses with Ga within about 3%, and tellurides 0 to 5% too light. The number density is the same quantity over the known mean mass, so it has the same errors. No deposited film was compared, and nor was any gap, formation energy or coordination number.", "properties": {"density": {"bar": "met", "least_change_taken_as_resolved": "13%"}, "number density": {"bar": "met", "least_change_taken_as_resolved": "13%"}}}, "density_g_per_cm3": {"mean": 5.031, "standard_error": 0.008}, "atoms_per_nm3": {"mean": 28.521, "standard_error": 0.046}, "mean_coordination": {"mean": 2.847, "standard_error": 0.006}, "formation_energy_ev_per_atom": {"mean": 0.019, "standard_error": 0.003}, "r2scan_gap_ev": {"mean": 0.704, "standard_error": 0.091}, "r2scan_gap_without_tail_states_ev": {"mean": 1.19, "standard_error": 0.032}, "hse06_gap_ev": {"mean": 0.973, "standard_error": 0.096}, "hse06_gap_without_tail_states_ev": {"mean": 1.515, "standard_error": 0.031}, "each_glass_density_g_per_cm3": [5.039, 5.002, 5.021, 5.012, 5.047, 4.997, 5.084, 5.0, 5.067, 5.038, 4.997, 5.033, 5.076, 5.066, 4.973, 5.049], "neighbours": {"Sb": {"Sb": {"number": 0.715, "distance_angstrom": 2.968}, "Si": {"number": 0.257, "distance_angstrom": 2.637}, "Te": {"number": 2.424, "distance_angstrom": 2.938}}, "Si": {"Sb": {"number": 0.321, "distance_angstrom": 2.637}, "Si": {"number": 0.848, "distance_angstrom": 2.359}, "Te": {"number": 2.831, "distance_angstrom": 2.545}}, "Te": {"Sb": {"number": 1.102, "distance_angstrom": 2.938}, "Si": {"number": 1.03, "distance_angstrom": 2.545}, "Te": {"number": 0.045, "distance_angstrom": 2.941}}}, "small_cells": {"asked": 6, "relaxed": 6, "with_hse06": 6, "whose_relaxation_ended_early": 0, "with_crystalline_order": 0}, "run_times": ["a learned potential's quench at 0.5 K/ps in LAMMPS, 4 melts to a run, 4 runs (400 atoms): 4,942 to 5,153 s each on 4 vCPUs (AMD EPYC).", "a learned potential's quench of 6 small cells in LAMMPS (80 atoms): 178 s on 4 vCPUs (AMD EPYC).", "r²SCAN-D3 relaxation, 6 runs (80 atoms): 146 to 1,017 s each on 16 vCPUs (Intel Xeon).", "r²SCAN-D3 single point, 6 runs (80 atoms): 12 to 20 s each on 16 vCPUs (Intel Xeon).", "HSE06 single point, 6 runs (80 atoms): 39 to 72 s each on 16 vCPUs (Intel Xeon)."]}